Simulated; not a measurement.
{"material": "Sn(100) on TaN-ended TaN(10−11) (tungsten carbide structure)", "family": "metal films on conducting carbides and nitrides", "design": {"metal": "Sn(100)", "substrate": "theta-TaN(10-11):TaN"}, "interface": "Sn(100) on TaN-ended TaN(10−11) (tungsten carbide structure)", "metal_structure": "β-tin", "model": "A clean film on a clean face, at 0 K. It is strained to a common cell with at least six of its atoms to a layer, and never to a smaller one or a multiple of that, even where the two lattices match, so it usually meets the face at many different sites. The work of adhesion is the work to part them, or twice the metal's surface energy if that is less. The contact angle follows from it by the Young–Dupré equation.", "method": "r²SCAN+rVV10 with PAW at 450 eV, in the DFT code. The learned potential PET-MAD searched for the face's reconstruction and the film's placing, and DFT relaxed the lowest that it found, with the ceramic's lower half held and the film's outer layers rigid. There is no dipole correction. Each material's crystal and surface energy, and an insulator's band edges, were calculated once beforehand, and aren't among this design's timed runs.", "check_against_measurements": {"summary": "The work of adhesion was compared with published wetting, mostly read at second hand (Samsonov 1980, Xiao 1996, Nicholas 1998, Frage 2002, and others). Nearly all is of liquid drops, whose works were divided by 0.78, the median ratio of the liquids' measured tensions to the calculated surface energies. Only six pairs on these crystals were scored, too few for a verdict. Changes between Ag, Cu, Co and Ni on TiN were 0.89 J/m² off, against 1.68 for predicting none. The one change of substrate was 2.7 J/m² off, against a single doubtful angle for Co on ZrN, so the least change is supported only for a change of metal. On TiN and TiC, Ag, Cu, Co and Sn came out 0.5 to 1.2 J/m² too high. Pairs that reacted in the laboratory or were disputed were left out, though some are allowed here, such as Co on TiC. The angle was not scored, and the height is unchecked. Those six are all on the rock salt structure. Two that were found later, Cu on Mo₂C and Ag on Ti₂SnC, were missed by 0.1 and 0.2 J/m². The second was calculated to wet fully, so its value is just twice silver's surface energy. The other structures are unchecked, as are films of Sb, Bi and compounds.", "properties": {"work of adhesion": {"bar": "missed, with an error in a change of 1.30 J/m² where at most 0.45 was allowed, on 4 independent changes where 8 were needed", "least_change_taken_as_resolved": "1.5 J/m²"}}}, "warnings": ["This face's ending names its highest atoms, or an ionic crystal's highest cation, which needn't make up its whole outer plane."], "work_of_adhesion_J_per_m2": 1.19, "work_to_part_J_per_m2": 2.01, "work_to_part_before_sides_relax_J_per_m2": 2.38, "work_to_part_by_PET_MAD_J_per_m2": 1.61, "given_back_as_sides_relax_J_per_m2": {"film": 0.13, "ceramic": 0.24}, "contact_angle_degrees": 0, "metal_surface_energy_J_per_m2": 0.59, "ceramic_surface_energy_mean_of_both_faces_J_per_m2": 3.71, "first_layer_above_highest_ceramic_atom_angstrom": 2.25, "first_layer_to_nearest_ceramic_atom": {"Sn–N": {"least_angstrom": 2.34, "mean_angstrom": 2.7, "film_atoms": 10, "film_atoms_near_the_least": 4, "near_means_within_angstrom": 0.35}, "Sn–Ta": {"least_angstrom": 2.89, "mean_angstrom": 2.93, "film_atoms": 10, "film_atoms_near_the_least": 10, "near_means_within_angstrom": 0.35}}, "in_the_top_angstrom_of_a_cell_of_the_bare_face": "1 N and 1 Ta", "area_angstrom2": 90.0, "film_principal_strains": [-0.0043, -0.0238], "angle_as_laid_between_film_shortest_in_plane_bond_and_face_shortest_repeat_degrees": 26.4, "k_mesh": [4, 2, 1], "crystals": ["TaN is indexed in P-6m2, with a = 2.930 Å, c = 2.880 Å, as DFT relaxed it. It started from the Crystallography Open Database's entry 1538016, which PET-MAD relaxed first."], "structure_relaxed_by_PET_MAD": {"cell_angstrom": [[5.153, -2.737, 0.0], [7.102, 13.686, 0.0], [0.0, 0.0, 30.18]], "elements": ["N", "N", "N", "N", "N", "N", "N", "N", "Ta", "Ta", "Ta", "Ta", "Ta", "Ta", "Ta", "Ta", "N", "N", "N", "N", "N", "N", "N", "N", "Ta", "Ta", "Ta", "Ta", "Ta", "Ta", "Ta", "Ta", "N", "N", "N", "N", "N", "N", "N", "N", "Ta", "Ta", "Ta", "Ta", "Ta", "Ta", "Ta", "Ta", "N", "N", "N", "N", "N", "N", "N", "N", "Ta", "Ta", "Ta", "Ta", "Ta", "Ta", "Ta", "Ta", "N", "N", "N", "N", "N", "N", "N", "N", "Ta", "Ta", "Ta", "Ta", "Ta", "Ta", "Ta", "Ta", "Sn", "Sn", "Sn", "Sn", "Sn", "Sn", "Sn", "Sn", "Sn", "Sn", "Sn", "Sn", "Sn", "Sn", "Sn", "Sn", "Sn", "Sn", "Sn", "Sn", "Sn", "Sn", "Sn", "Sn", "Sn", "Sn", "Sn", "Sn", "Sn", "Sn", "Sn", "Sn", "Sn", "Sn", "Sn", "Sn", "Sn", "Sn", "Sn", "Sn"], "positions_angstrom": [[6.082, 8.613, 13.244], [8.193, 3.143, 13.279], [7.152, 5.877, 13.23], [4.071, 3.124, 13.299], [1.032, 0.397, 13.237], [5.118, 0.405, 13.248], [10.195, 8.593, 13.298], [9.168, 11.346, 13.293], [8.2, 9.406, 13.171], [5.175, 6.689, 13.151], [9.226, 6.662, 13.152], [6.248, 3.968, 13.128], [3.112, 1.192, 13.15], [2.082, 3.945, 13.177], [7.216, 12.174, 13.125], [4.208, -1.522, 13.173], [7.192, 10.587, 11.521], [4.127, 7.846, 11.508], [8.231, 7.854, 11.514], [5.176, 5.108, 11.516], [2.107, 2.379, 11.516], [6.219, 2.378, 11.52], [11.305, 10.582, 11.522], [3.157, -0.365, 11.517], [6.182, 8.641, 11.189], [3.128, 5.892, 11.198], [7.23, 5.902, 11.172], [4.167, 3.157, 11.214], [1.104, 0.427, 11.18], [5.212, 0.428, 11.193], [10.292, 8.63, 11.215], [9.258, 11.366, 11.206], [5.175, 9.82, 9.592], [7.269, 4.338, 9.587], [6.219, 7.082, 9.584], [3.162, 4.338, 9.594], [5.245, -1.132, 9.586], [4.202, 1.607, 9.592], [9.289, 9.814, 9.596], [8.245, 12.549, 9.59], [7.242, 10.604, 9.279], [4.179, 7.867, 9.279], [8.287, 7.867, 9.279], [5.224, 5.13, 9.279], [2.16, 2.392, 9.279], [6.268, 2.392, 9.279], [11.351, 10.604, 9.279], [3.204, -0.345, 9.279], [7.293, 9.055, 7.664], [4.23, 6.318, 7.664], [8.338, 6.318, 7.664], [5.274, 3.58, 7.664], [2.211, 0.843, 7.664], [6.319, 0.843, 7.664], [6.248, 11.792, 7.664], [10.357, 11.792, 7.664], [5.229, 9.835, 7.373], [7.318, 4.36, 7.373], [6.273, 7.097, 7.373], [3.21, 4.36, 7.373], [5.299, -1.114, 7.373], [4.254, 1.623, 7.373], [9.337, 9.835, 7.373], [8.292, 12.572, 7.373], [5.314, 8.299, 5.837], [7.404, 2.825, 5.837], [6.359, 5.562, 5.837], [3.295, 2.825, 5.837], [0.232, 0.087, 5.837], [4.34, 0.087, 5.837], [9.423, 8.299, 5.837], [8.378, 11.036, 5.837], [7.313, 9.062, 5.5], [4.25, 6.325, 5.5], [8.358, 6.325, 5.5], [5.294, 3.588, 5.5], [2.231, 0.85, 5.5], [6.339, 0.85, 5.5], [6.268, 11.799, 5.5], [10.377, 11.799, 5.5], [12.268, 10.591, 15.815], [13.686, 13.229, 15.588], [15.301, 16.146, 15.751], [16.557, 18.858, 15.753], [18.286, 21.393, 15.251], [10.419, 13.482, 15.759], [12.112, 16.016, 15.299], [13.239, 18.875, 15.821], [14.772, 21.468, 15.638], [16.32, 24.448, 15.644], [9.23, 10.972, 18.84], [10.752, 13.679, 18.708], [12.118, 16.407, 18.794], [13.525, 19.169, 18.787], [15.056, 21.872, 18.635], [12.213, 10.386, 18.753], [13.763, 13.111, 18.725], [15.108, 15.844, 18.794], [16.544, 18.614, 18.728], [18.032, 21.306, 18.818], [12.611, 10.994, 21.746], [14.032, 13.731, 21.746], [15.452, 16.468, 21.746], [16.872, 19.206, 21.746], [18.293, 21.943, 21.746], [10.39, 13.047, 21.746], [11.81, 15.784, 21.746], [13.231, 18.521, 21.746], [14.651, 21.258, 21.746], [16.071, 23.996, 21.746], [9.325, 10.994, 24.68], [10.745, 13.731, 24.68], [12.165, 16.468, 24.68], [13.586, 19.206, 24.68], [15.006, 21.943, 24.68], [12.256, 10.31, 24.68], [13.677, 13.047, 24.68], [15.097, 15.784, 24.68], [16.517, 18.521, 24.68], [17.938, 21.258, 24.68]]}, "structure_relaxed_by_DFT": {"cell_angstrom": [[5.153, -2.737, 0.0], [7.102, 13.686, 0.0], [0.0, 0.0, 30.18]], "elements": ["N", "N", "N", "N", "N", "N", "N", "N", "Ta", "Ta", "Ta", "Ta", "Ta", "Ta", "Ta", "Ta", "N", "N", "N", "N", "N", "N", "N", "N", "Ta", "Ta", "Ta", "Ta", "Ta", "Ta", "Ta", "Ta", "N", "N", "N", "N", "N", "N", "N", "N", "Ta", "Ta", "Ta", "Ta", "Ta", "Ta", "Ta", "Ta", "N", "N", "N", "N", "N", "N", "N", "N", "Ta", "Ta", "Ta", "Ta", "Ta", "Ta", "Ta", "Ta", "N", "N", "N", "N", "N", "N", "N", "N", "Ta", "Ta", "Ta", "Ta", "Ta", "Ta", "Ta", "Ta", "Sn", "Sn", "Sn", "Sn", "Sn", "Sn", "Sn", "Sn", "Sn", "Sn", "Sn", "Sn", "Sn", "Sn", "Sn", "Sn", "Sn", "Sn", "Sn", "Sn", "Sn", "Sn", "Sn", "Sn", "Sn", "Sn", "Sn", "Sn", "Sn", "Sn", "Sn", "Sn", "Sn", "Sn", "Sn", "Sn", "Sn", "Sn", "Sn", "Sn"], "positions_angstrom": [[6.077, 8.607, 13.216], [8.169, 3.131, 13.282], [7.141, 5.865, 13.228], [4.051, 3.12, 13.276], [1.017, 0.392, 13.219], [5.102, 0.397, 13.218], [10.182, 8.593, 13.271], [9.143, 11.342, 13.284], [8.208, 9.406, 13.142], [5.195, 6.697, 13.147], [9.239, 6.661, 13.133], [6.241, 3.961, 13.101], [3.108, 1.187, 13.128], [2.076, 3.93, 13.144], [7.217, 12.173, 13.094], [4.22, -1.516, 13.15], [7.202, 10.586, 11.505], [4.136, 7.847, 11.512], [8.243, 7.853, 11.509], [5.181, 5.112, 11.514], [2.114, 2.379, 11.507], [6.227, 2.375, 11.508], [11.31, 10.586, 11.512], [3.162, -0.364, 11.51], [6.182, 8.634, 11.179], [3.127, 5.889, 11.199], [7.231, 5.895, 11.174], [4.165, 3.156, 11.201], [1.103, 0.422, 11.17], [5.207, 0.423, 11.179], [10.293, 8.63, 11.199], [9.256, 11.364, 11.197], [5.18, 9.82, 9.588], [7.274, 4.339, 9.586], [6.225, 7.079, 9.582], [3.165, 4.344, 9.593], [5.251, -1.131, 9.581], [4.206, 1.609, 9.589], [9.292, 9.818, 9.592], [8.249, 12.55, 9.585], [7.242, 10.604, 9.279], [4.179, 7.867, 9.279], [8.287, 7.867, 9.279], [5.224, 5.13, 9.279], [2.16, 2.392, 9.279], [6.268, 2.392, 9.279], [11.351, 10.604, 9.279], [3.204, -0.345, 9.279], [7.293, 9.055, 7.664], [4.23, 6.318, 7.664], [8.338, 6.318, 7.664], [5.274, 3.58, 7.664], [2.211, 0.843, 7.664], [6.319, 0.843, 7.664], [6.248, 11.792, 7.664], [10.357, 11.792, 7.664], [5.229, 9.835, 7.373], [7.318, 4.36, 7.373], [6.273, 7.097, 7.373], [3.21, 4.36, 7.373], [5.299, -1.114, 7.373], [4.254, 1.623, 7.373], [9.337, 9.835, 7.373], [8.292, 12.572, 7.373], [5.314, 8.299, 5.837], [7.404, 2.825, 5.837], [6.359, 5.562, 5.837], [3.295, 2.825, 5.837], [0.232, 0.087, 5.837], [4.34, 0.087, 5.837], [9.423, 8.299, 5.837], [8.378, 11.036, 5.837], [7.313, 9.062, 5.5], [4.25, 6.325, 5.5], [8.358, 6.325, 5.5], [5.294, 3.588, 5.5], [2.231, 0.85, 5.5], [6.339, 0.85, 5.5], [6.268, 11.799, 5.5], [10.377, 11.799, 5.5], [12.329, 10.57, 15.753], [13.72, 13.19, 15.476], [15.408, 16.194, 15.541], [16.573, 18.94, 15.677], [18.311, 21.422, 15.196], [10.411, 13.428, 15.68], [12.193, 15.896, 15.174], [13.268, 18.755, 15.781], [14.653, 21.399, 15.463], [16.403, 24.337, 15.567], [9.145, 11.058, 18.635], [10.715, 13.772, 18.54], [12.078, 16.49, 18.396], [13.474, 19.282, 18.626], [14.997, 21.954, 18.394], [12.1, 10.422, 18.61], [13.701, 13.17, 18.458], [15.031, 15.88, 18.604], [16.443, 18.637, 18.548], [17.964, 21.353, 18.463], [12.553, 11.018, 21.528], [13.973, 13.755, 21.528], [15.393, 16.492, 21.528], [16.814, 19.23, 21.528], [18.234, 21.967, 21.528], [10.331, 13.071, 21.528], [11.752, 15.808, 21.528], [13.172, 18.546, 21.528], [14.592, 21.283, 21.528], [16.013, 24.02, 21.528], [9.266, 11.018, 24.462], [10.686, 13.755, 24.462], [12.107, 16.492, 24.462], [13.527, 19.23, 24.462], [14.947, 21.967, 24.462], [12.198, 10.334, 24.462], [13.618, 13.071, 24.462], [15.038, 15.808, 24.462], [16.459, 18.546, 24.462], [17.879, 21.283, 24.462]]}, "work_of_adhesion_is_capped": "The calculated work to part is larger than the metal's own work of cohesion, so the work of adhesion is the latter. The work to part is the interface's, and a margin of under about 0.1 J/m² doesn't settle which would break first.", "run_times": ["search of a film's placings with PET-MAD (120 atoms): 78 s on 16 vCPUs (Intel Xeon).", "r²SCAN+rVV10 relaxation of a slab, 5 runs (40 to 120 atoms): 38 to 1,139 s each on 16 vCPUs (AMD EPYC, Intel Xeon)."]}